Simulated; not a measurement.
{"formula": "Sr2Pt6AlP", "space_group": "R-3m", "property": "relaxed structure and formation energy", "method": {"name": "r²SCAN", "program": "our DFT code", "known_error": "On alloys and other crystals with few anions or none in our tests, it missed measured formation enthalpies by 0.05 eV per atom and volumes by 1.5% on average. Its competing phases and elements may have used any of our builds. Put on one zero, their energies agreed within 0.13 meV per atom in nine of ten, but about one magnetic run in fifty ended in another state."}, "notes": ["A learned potential took the relaxation's first steps, and DFT finished it. No distortion of lower symmetry was looked for, except any that an order of spins or orbitals brings, so the crystal may be unstable against one.", "The values with spin–orbit coupling rest on a further run, with no atom moved. All the others leave it out. In our tests on six compounds, our DFT code and VASP differed by 0.01 eV per atom on average in the coupling's effect on the formation energy.", "The hull is built from a list of measured and predicted phases of these elements, in the same method. Most of those were relaxed by a learned potential and then loosely by DFT, which in a few left the potential's cell as it was.", "In our tests the cohesive energies of 22 transition metals missed by 0.4 eV per atom on average, and a compound carries its elements' errors in proportion.", "The states at the Fermi level are averaged over about 0.1 eV.", "The formation energy is relative to fcc Sr (ferromagnetic in r²SCAN, unlike the real metal; the moments lower that metal by about 8 meV per Sr atom), fcc Pt, fcc Al and black P (measured enthalpies usually start from red P or else from white P, which lies higher).", "Our list of phases has no other structure of this formula, so none was compared."], "structure": {"cell": {"a": 6.476, "c": 16.799}, "sites": [["Sr", "6c", 0, 0, 0.2877], ["Pt", "18h", 0.139, 0.861, 0.1159], ["Al", "3a", 0, 0, 0], ["P", "3b", 0, 0, 0.5]], "relaxed_in": "r²SCAN", "before_relaxation": {"source": "a calculated one from the Alexandria database", "space_group": "R-3m", "cell": {"a": 6.512, "c": 16.985}, "sites": [["Sr", "6c", 0, 0, 0.286], ["Pt", "18h", 0.1395, 0.8605, 0.1151], ["Al", "3a", 0, 0, 0], ["P", "3b", 0, 0, 0.5]]}}, "values": {"formation_energy_eV_per_atom": -0.902, "energy_above_hull_meV_per_atom": 77, "cohesive_energy_eV_per_atom": 5.37, "band_gap_eV": 0.0, "states_at_fermi_level_per_eV_per_atom": 0.35, "unenhanced_sommerfeld_coefficient_mJ_per_K2_per_mol_of_atoms": 0.83, "density_g_per_cm3": 11.46, "volume_Å3_per_atom": 20.34, "magnetic_order": "none", "formation_energy_with_spin_orbit_eV_per_atom": -0.857, "band_gap_with_spin_orbit_eV": 0.0, "states_at_fermi_level_with_spin_orbit_per_eV_per_atom": 0.4, "dimensions_of_bonding": 3, "is_polar": false, "nearest_neighbours_Å": {"Pt–P": 2.34, "Pt–Al": 2.49, "Sr–Pt": 3.28}, "neighbours": {"Sr": "12 Pt (3 at 3.28, 6 at 3.46 and 3 at 3.48 Å), 1 P at 3.57 Å, 3 Al at 3.82 Å and 3 Sr at 4.04 Å [3 more P at 4.26 Å]", "Pt": "1 P at 2.34 Å, 1 Al at 2.49 Å, 4 Pt (2 at 2.70 and 2 at 2.77 Å) and 4 Sr (1 at 3.28, 2 at 3.46 and 1 at 3.48 Å)", "Al": "6 Pt at 2.49 Å and 6 Sr at 3.82 Å [distorted icosahedron]", "P": "6 Pt at 2.34 Å and 2 Sr at 3.57 Å [PPt₆Sr₂ cube]"}, "lowest_mixture_of_other_formulas": [{"formula": "Pt2Al", "space_group": "Pmma", "share_of_atoms": 0.3, "formation_energy_eV_per_atom": -0.906, "structure_is_from": "the Materials Project"}, {"formula": "SrPt2", "space_group": "Fd-3m", "share_of_atoms": 0.3, "formation_energy_eV_per_atom": -0.946, "structure_is_from": "the Materials Project"}, {"formula": "SrPt3P", "space_group": "P4/nmm", "share_of_atoms": 0.25, "formation_energy_eV_per_atom": -0.937, "structure_is_from": "our own calculations"}, {"formula": "SrPtP", "space_group": "P2_13", "share_of_atoms": 0.15, "formation_energy_eV_per_atom": -1.261, "structure_is_by_analogy": true}], "energy_above_that_mixture_meV_per_atom": 77}, "notes_on_the_results": {"notes": ["No lower state came from starting with parallel spins."]}, "run_times": {"relaxation_and_ground_state": ["The learned potential PET-MAD, first guess at the structure, which DFT may not use (10 atoms): 11 s on 4 vCPUs (AMD EPYC).", "Our DFT code, r²SCAN single point, 5 runs (10 atoms): from 11 s (196 k-points, light settings) to 34 s (196 k-points, spin-polarised, light settings) on 4 vCPUs (Intel Xeon), summing to 1.9 min.", "Our DFT code, r²SCAN relaxation (10 atoms, 6×6×6 k-mesh, 5 steps): 10 s on 16 vCPUs (AMD EPYC).", "Our DFT code, r²SCAN single point with band energies (10 atoms, 6×6×6 k-mesh, bands at 116 k-points): 12 s on 16 vCPUs (AMD EPYC).", "Our DFT code, r²SCAN single point with density of states (10 atoms, 108 k-points, 864-point k-mesh for the density of states): 33 s on 4 vCPUs (Intel Xeon).", "Our DFT code, r²SCAN+SOC single point with density of states (10 atoms, 108 k-points, 864-point k-mesh for the density of states): 19 s on 16 vCPUs (AMD EPYC).", "Together these used 21 vCPU-minutes."]}}